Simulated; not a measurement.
{"material": "P4₂/mnm MoO₂(001) on Fm-3m Cu(100)", "family": "joints between two conductors", "design": {"substrate": "Cu", "film": "MoO2 P4_2/mnm", "fit": 1}, "method": "One abrupt interface between two stoichiometric slabs in vacuum, at 0 K, with the film strained to the substrate. Indices are on the axes of each space group's standard setting. Each crystal was relaxed beforehand in r²SCAN+rVV10 in VASP. The learned potential PET-MAD ranked its faces and endings, and with D3 chose the arrangement, and but for magnetic metals and some other magnets set the film's thinning and inner displacements and each slab's far face, which DFT holds as they are. r²SCAN+rVV10 in our DFT code (PAW, 480 eV, dipole correction) relaxed up to 6 Å on each side of the interface, and the same atoms of each slab alone, for up to three pairs of endings. The values are those of the pair with the highest work of separation less the cost of its two cuts, which is the potential's less what the bare slabs gain in DFT.", "check_against_measurements": {"summary": "The works were compared with published values for 30 pairs. The 6 pairs of solid elements, whose values rest on estimated surface energies, were 0.27 J/m² off (root mean square), but the 24 of a metal on a carbide, nitride or boride, mostly measured as liquid drops and then raised by 28% (the median by which the solid metals' calculated surface energies exceed their liquids' measured surface tensions), were 1.3 J/m² too high on average, and their differences hardly beat predicting none (1.15 against 1.26 J/m²). The work functions of 41 faces, nearly all of elements, were 0.31 eV off, and 0.11 eV too low on average. Works between other compounds, and the distance, are unchecked. About a fifth of the library was added after this comparison: most of its magnets, ordered alloys and semimetals, every crystal of over 24 atoms, and those with Pr, Nd or a noble gas.", "properties": {"work of separation": {"bar": "missed, with an error in a change of 1.18 J/m², against a bar of 0.45 and 1.44 for predicting no change", "least_change_taken_as_resolved": "1.45 J/m²"}, "contact potential": {"bar": "missed, with an error in a change of 0.41 eV, against a bar of 0.30 and 0.82 for predicting no change", "least_change_taken_as_resolved": "0.45 eV"}}}, "warnings": ["MoO₂ is taken to have no magnetic order, and so has no spin here, whether or not r²SCAN would give it a moment.", "Nothing tests how far the two crystals would react in time, or whether this interface could be grown. Other faces, endings or oxygen contents can give very different values."], "substrate": {"formula": "Cu", "space_group": "Fm-3m", "lattice_lengths_A": [3.569, 3.569, 3.569], "face": "(100)", "cells_in_the_ending": 1, "outer_planes_before_relaxing": "Cu, Cu at 1.8 Å", "bare_work_function_eV": 4.56}, "film": {"formula": "MoO2", "space_group": "P4_2/mnm", "lattice_lengths_A": [4.912, 4.912, 2.706], "face": "(001)", "cells_in_the_ending": 1, "outer_planes_before_relaxing": "MoO₂, MoO₂ at 1.4 Å, MoO₂ at 2.7 Å", "on_the_relaxed_bare_face": "each element's outermost atom lies at a depth of 0.0 Å for O and 0.2 Å for Mo", "note": "The lattice lengths are the unstrained crystal's, and the bare levels the strained film's.", "bare_work_function_eV": 4.51}, "fit": "1 cell of MoO₂(001) on 4 of Cu(100), with [010] along [011], in 25.5 Å² and 55 atoms; the film is strained by +2.8% and +2.8% in the plane and −1.5% along its normal", "values": {"work_of_separation_J_per_m2": 1.79, "shortest_distance_across_A": 1.97, "contact_potential_eV": -0.05}, "standard_errors": {}, "definitions": {"work_of_separation_J_per_m2": "The energy to part the interface into two relaxed slabs, with the film still strained.", "shortest_distance_across_A": "The shortest distance between an atom of the substrate and one of the film.", "contact_potential_eV": "The film's work function less the substrate's, on the bare faces that join."}, "search": ["the learned potential PET-MAD, with D3's dispersion, relaxed 32 placings, and has a work of separation of 1.96 J/m² for this one", "MoO₂ ends, before relaxing and in one cell of its face, in MoO₂, MoO₂ at 1.4 Å, MoO₂ at 2.7 Å"], "other_endings": [], "bonding": "shortest distance across 1.97 Å (O–Cu, the film's atom first); contacts within 1.17 times their covalent radii and 0.7 Å of both atoms' shortest: O–Cu 7.8 per nm² at 1.97 Å, Mo–Cu 7.8 per nm² at 2.76–2.77 Å", "structure": {"cell_A": [[5.048, 0.0, 0.0], [0.0, 5.048, 0.0], [0.0, 0.0, 38.4]], "symbols": "Cu Cu Cu Cu Cu Cu Cu Cu Cu Cu Cu Cu Cu Cu Cu Cu Cu Cu Cu Cu Cu Cu Cu Cu Cu Cu Cu Cu Mo O O Mo O O Mo O O Mo O O Mo O O Mo O O Mo O O Mo O O Mo O O", "substrate_atoms": 28, "positions_from_the_learned_potential_A": [[0.0, 5.05, 7.63], [1.26, 1.26, 9.35], [0.0, 0.0, 11.13], [1.26, 1.26, 12.88], [5.05, 0.0, 14.64], [1.26, 1.26, 16.39], [0.04, 5.01, 18.23], [0.0, 2.52, 7.63], [1.26, 3.78, 9.35], [0.0, 2.52, 11.13], [1.26, 3.79, 12.88], [5.05, 2.52, 14.62], [1.26, 3.79, 16.4], [5.02, 2.5, 18.08], [2.52, 5.05, 7.63], [3.79, 1.26, 9.35], [2.52, 0.0, 11.13], [3.79, 1.26, 12.88], [2.52, 0.0, 14.62], [3.79, 1.26, 16.39], [2.55, 0.03, 18.07], [2.52, 2.52, 7.63], [3.79, 3.78, 9.35], [2.52, 2.52, 11.13], [3.79, 3.79, 12.88], [2.53, 2.52, 14.64], [3.78, 3.79, 16.4], [2.48, 2.57, 18.22], [3.78, 1.26, 30.54], [2.47, 2.58, 30.77], [0.04, 5.0, 30.77], [1.26, 3.78, 29.44], [4.91, 2.38, 29.43], [2.66, 0.14, 29.43], [3.78, 1.26, 28.11], [2.37, 2.67, 28.14], [0.14, 4.89, 28.14], [1.26, 3.79, 26.93], [4.88, 2.36, 26.76], [2.68, 0.16, 26.77], [3.78, 1.26, 25.38], [2.37, 2.68, 25.38], [0.15, 4.89, 25.38], [1.26, 3.79, 23.94], [4.89, 2.37, 24.05], [2.67, 0.15, 24.05], [3.78, 1.26, 22.73], [2.37, 2.67, 22.72], [0.13, 4.9, 22.73], [1.25, 3.79, 21.43], [4.9, 2.37, 21.35], [2.66, 0.14, 21.35], [3.78, 1.26, 20.23], [2.39, 2.66, 20.18], [0.12, 4.91, 20.18]], "relaxed_positions_A": [[0.0, 5.05, 7.63], [1.26, 1.26, 9.35], [0.0, 0.0, 11.13], [1.26, 1.26, 12.88], [5.05, 0.0, 14.66], [1.26, 1.26, 16.43], [0.04, 5.01, 18.27], [0.0, 2.52, 7.63], [1.26, 3.78, 9.35], [0.0, 2.52, 11.13], [1.26, 3.79, 12.88], [5.05, 2.52, 14.64], [1.26, 3.79, 16.43], [5.03, 2.5, 18.12], [2.52, 5.05, 7.63], [3.79, 1.26, 9.35], [2.52, 0.0, 11.13], [3.79, 1.26, 12.88], [2.52, 0.0, 14.64], [3.79, 1.26, 16.44], [2.54, 0.02, 18.12], [2.52, 2.52, 7.63], [3.79, 3.78, 9.35], [2.52, 2.52, 11.13], [3.79, 3.79, 12.88], [2.52, 2.52, 14.66], [3.79, 3.79, 16.43], [2.49, 2.56, 18.26], [3.78, 1.26, 30.56], [2.47, 2.58, 30.79], [0.04, 5.0, 30.8], [1.26, 3.78, 29.46], [4.9, 2.38, 29.45], [2.66, 0.14, 29.45], [3.78, 1.26, 28.14], [2.37, 2.67, 28.17], [0.14, 4.89, 28.17], [1.26, 3.78, 26.96], [4.88, 2.36, 26.79], [2.68, 0.16, 26.79], [3.78, 1.26, 25.4], [2.37, 2.68, 25.4], [0.15, 4.89, 25.4], [1.26, 3.78, 24.0], [4.89, 2.37, 24.09], [2.67, 0.15, 24.09], [3.78, 1.26, 22.83], [2.38, 2.67, 22.78], [0.14, 4.9, 22.77], [1.26, 3.78, 21.49], [4.9, 2.37, 21.41], [2.67, 0.15, 21.41], [3.78, 1.26, 20.26], [2.4, 2.64, 20.23], [0.11, 4.93, 20.23]], "largest_force_eV_per_A": 0.059}, "run_times": ["structure search with the learned potential PET-MAD and D3 (55 atoms): 155 s on 16 vCPUs (AMD EPYC).", "r²SCAN+rVV10 relaxation of a slab in our DFT code, 3 runs (27 to 55 atoms): 42 to 148 s each on 16 vCPUs (AMD EPYC).", "r²SCAN+rVV10 single point of a slab in our DFT code, 3 runs (27 to 55 atoms): 14 to 62 s each on 16 vCPUs (AMD EPYC)."]}